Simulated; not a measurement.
{"formula": "La3CuAl4", "space_group": "Pmmn", "property": "plasma frequency and Fermi velocity", "method": {"name": "r²SCAN", "program": "The DFT code and BoltzTraP2 26.3.1", "known_error": "In our tests on 28 metals, its plasma frequencies missed the measured ones by 13% in the median and were mostly too high, most of all in the magnets Fe and FeSn, at 1.7 and 2.6 times the measured."}, "notes": ["BoltzTraP2 interpolated the bands from 616 irreducible k-points. The sums over the Fermi surface are at 300 K, without spin–orbit coupling. The plasma frequency is Drude's, unscreened. All electrons are taken to have one mean free path λ, which isn't calculated. Correlations that make electrons heavier are left out."], "structure": {"origin_choice": 2, "cell": {"a": 5.754, "b": 11.484, "c": 6.027}, "sites": [["La", "2a", 0.25, 0.25, 0.0415], ["La", "4e", 0.25, 0.5041, 0.6814], ["Cu", "2b", 0.25, 0.75, 0.819], ["Al", "4e", 0.25, 0.6252, 0.1692], ["Al", "4f", 0.0052, 0.25, 0.5276]], "relaxed_in": "r²SCAN", "starting_structure": "a calculated one from the Alexandria database"}, "values": {"plasma_frequency_eV": 2.27, "rms_fermi_velocity_1e5_m_per_s": 2.81, "resistivity_times_mean_free_path_1e-16_ohm_m2": 28.9, "lowest_plasma_frequency_eV": 1.7, "highest_plasma_frequency_eV": 2.72, "resistivity_times_mean_free_path_along_best_axis_1e-16_ohm_m2": 21.7, "resistivity_times_mean_free_path_along_worst_axis_1e-16_ohm_m2": 47.8}, "ground_state": {"method": "r²SCAN", "program": "dft", "energy_above_hull_meV_per_atom": 62, "magnetic_order": "none"}, "notes_on_the_results": {"notes": ["The plasma frequency is 2.72 eV along a, 2.29 along b and 1.70 along c, with a root mean square of 2.27. On their own k-mesh, these sums have 0.62 states per eV and atom at the Fermi level.", "The resistivity times λ is 21.7 × 10⁻¹⁶ Ω m² along a, 27.1 along b and 47.8 along c, with a harmonic mean of 28.9."]}, "run_times": {"this_property": ["r²SCAN single point with band energies, 7 runs (16 atoms, 144 k-points): from 12 s (bands at 42 k-points) to 47 s (bands at 616 k-points) on 16 vCPUs (AMD EPYC), summing to 3.4 min.", "BoltzTraP2, band interpolation and Boltzmann transport, 4 runs (16 atoms): from 3 s (9 bands, 42 irreducible k-points) to 4 s (10 bands, 616 irreducible k-points) on 4 vCPUs (AMD EPYC), summing to 13 s.", "Together these used 55 vCPU-minutes."]}}